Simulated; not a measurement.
{"formula": "NaBiCoF6", "space_group": "P-31c", "property": "effective masses", "method": {"name": "r²SCAN+U without spin–orbit coupling or phonons, as the bare bands' conductivity masses, averaged over each edge's carriers at 300 K", "program": "The DFT code and BoltzTraP2 26.3.1"}, "notes": ["A carrier's mass is the harmonic mean over directions.", "The distance to the next band is the least at one k-point, among the states within 0.1 eV of the edge.", "The masses are averaged over magnetic domains.", "Spin–orbit coupling on its heavy atoms can change the masses markedly.", "The moments are held in their order, which a real crystal may have lost at 300 K. Another order, even of nearly the same energy, can halve or double a heavy mass.", "Values are capped at 50 mₑ. A heavier mass is only rough, and the interpolation's noise can make it far too light.", "These masses can depend strongly on the U, and with the same U two codes differed by a quarter in one of our tests. Real carriers in such a crystal may hop as small polarons, which are left out.", "The remaining notes are on the crystal's structure and ground state.", "In our tests on five chlorides and bromides, the gap in r²SCAN with a U was up to 1.5 eV too narrow. We have tested no fluoride, whose gap may be several eV too narrow.", "With spin–orbit coupling a gap in r²SCAN+U is usually too narrow, so it needn't be nearer the real one than the gap without.", "r²SCAN+U can choose the wrong magnetic order, or give one to a crystal that really has none."], "caution": "Some of these results are doubtful; see the notes after them.", "structure": {"cell": {"a": 5.501, "c": 9.769}, "sites": [["Na", "2c", "1/3", "2/3", 0.25], ["Bi", "2b", 0, 0, 0], ["Co", "2d", "2/3", "1/3", 0.25], ["F", "12i", 0.0282, 0.354, 0.6335]], "relaxed_in": "r²SCAN+U (U = 2.3 eV on Co)", "starting_structure": "a calculated one from the Alexandria database"}, "values": {"electron_mass_mₑ": "over 50", "electron_masses_by_direction_mₑ": {"in the ab plane": "over 50", "along c": "over 50"}, "electron_density_of_states_mass_mₑ": 28, "effective_density_of_conduction_states_at_300_K_per_cm3": 3.7e+21, "distance_to_the_next_conduction_band_of_its_spin_eV": 0.0, "hole_mass_mₑ": 22, "hole_masses_by_direction_mₑ": {"in the ab plane": 26, "along c": 17}, "hole_density_of_states_mass_mₑ": 15, "effective_density_of_valence_states_at_300_K_per_cm3": 1.5e+21, "distance_to_the_next_valence_band_of_its_spin_eV": 0.0}, "ground_state": {"method": "r²SCAN+U", "program": "dft", "energy_above_hull_meV_per_atom": 43, "magnetic_order": "antiferromagnetic"}, "notes_on_the_results": {"notes": ["Electrons: 120 mₑ in the ab plane and 170 along c, with a harmonic mean of 130. Their density-of-states mass, with all bands and valleys, is 28.2 mₑ. Two bands of one spin meet at the edge, to within 5 meV.", "The magnetic cell is twice as large as the crystal's primitive cell. That folds the bands, so the next band can be the same one, brought from another wavevector.", "The remaining notes are on the crystal's structure and ground state.", "The ground state's band edges weren't searched for again with spin–orbit coupling, so its gap with that may be too wide."], "on_the_method": {"known_error": "We have no test on magnets or on bands as narrow as its electrons' and holes', whose masses depend strongly on the functional and the U, and whose real carriers often hop as small polarons."}}, "run_times": {"this_property": ["r²SCAN+U single point with band energies, 6 runs (36 atoms, 96 k-points, spin-polarised): from 43 s (bands at 12 k-points) to 7.9 min (bands at 320 k-points) on 16 vCPUs (Intel Xeon), summing to 20 min.", "BoltzTraP2, band interpolation and Boltzmann transport (36 atoms, 16 bands, 180 irreducible k-points): 5 s on 4 vCPUs (AMD EPYC).", "Together these used 5.3 vCPU-hours."]}}